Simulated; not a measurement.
{"formula": "CaAg2AlS4", "space_group": "I-42m", "property": "Bader charges", "method": {"name": "r²SCAN, with Bader's analysis of the density", "program": "our DFT code", "known_error": "In our tests on over 100 crystals, our DFT code's and VASP's mean charges of an element differed by 0.01 e in the median, and by about 0.3 e at most, in perchlorates, where our DFT code's match a calculation with all the electrons."}, "notes": ["A Bader charge is not an oxidation state: in a salt it's usually smaller, and in an alloy it also counts how the atoms share the space.", "Our own script averages the atoms' charges, and gives any maximum of the density on a bond between two like atoms of a non-metal or metalloid to those atoms.", "Electrons between the atoms, as in an electride, count as an atom's unless the density has a maximum there."], "values": {"mean_charges_e": {"Ag": 0.48, "Ca": 1.57, "Al": 2.34, "S": -1.22}, "mean_basin_volumes_Å3": {"Ag": 19.9, "Ca": 14.2, "Al": 5.1, "S": 26.9}}, "structure": {"cell": {"a": 6.838, "c": 7.127}, "sites": [["Ag", "4d", 0, 0.5, 0.25], ["Ca", "2a", 0, 0, 0], ["Al", "2b", 0, 0, 0.5], ["S", "8i", 0.1896, 0.1896, 0.3146]], "relaxed_in": "r²SCAN", "starting_structure": "a calculated one from the Alexandria database"}, "ground_state": {"method": "r²SCAN", "program": "our DFT code", "energy_above_hull_meV_per_atom": 70, "magnetic_order": "none"}, "run_times": {"this_property": ["Our DFT code, r²SCAN single point with Bader charges (8 atoms, 8×8×8 k-mesh): 20 s on 4 vCPUs (AMD EPYC)."]}}